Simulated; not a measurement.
{"formula": "Hf3ZnGa3", "space_group": "C2/m", "property": "orbital make-up of the electronic states", "method": {"name": "r²SCAN, with Löwdin's projections of the states", "program": "our DFT code", "known_error": "In our tests on 61 crystals, our DFT code and VASP agreed within 0.05 eV on a centre and 1 point on a share nine times in ten, but another choice of orbitals often changes a share by 10 to 60% of itself, and typically moves a centre by 0.1 eV, or by 0.3 for an early metal's d and 0.7 for a metal's p."}, "notes": ["Our DFT code projects the states on free atoms' orbitals, made orthogonal by Löwdin's method, and our own script averages over energy, so counts and shares are approximate.", "A shell's centre is the mean energy of the middle 80% of its filled states, over all its element's atoms, and its marks are the means around their 10% and 90% points. Its count includes its share of the bonds, so a formally empty shell has one too.", "In our tests against measurement (in arXiv:1505.05245 and arXiv:2007.11150), r²SCAN put the d states of Zn and Cd 1.6 to 3.2 eV too high.", "Energies are from the Fermi level, and states are counted down to −17 eV. A shell may have gaps between its marks, so its centre is a mean and needn't be a level. Weight in a distant band can pull a mark far out, and the centre too.", "Densities of states are of both spins, and are converged to about 5%, except beside narrow peaks and in dips. Those at the Fermi level are averaged over about 0.1 eV, so beside a steep edge they take in its tail.", "The rest of the states lies in shells that aren't named, such as most elements' outer s, or in no orbital, as between the atoms. Most metals' empty p shells aren't projected on, so their neighbours' counts and shares take in part of that weight.", "These states are calculated without spin–orbit coupling, which would split Hf 5d."], "values": {"filled_shells": {"Hf 5d": {"electrons_per_atom": 3.1, "centre_eV": -1.96, "lower_mark_eV": -6.2, "upper_mark_eV": -0.4}, "Zn 3d": {"electrons_per_atom": 9.9, "centre_eV": -7.73, "lower_mark_eV": -8.1, "upper_mark_eV": -7.3}, "Ga 4s": {"electrons_per_atom": 1.1, "centre_eV": -7.09, "lower_mark_eV": -9.6, "upper_mark_eV": -3.1}, "Ga 4p": {"electrons_per_atom": 2.6, "centre_eV": -3.01, "lower_mark_eV": -7.3, "upper_mark_eV": -1.0}}, "states_at_the_fermi_level_per_eV_per_atom": 0.4, "mean_states_per_eV_per_atom_in_ranges_from_the_fermi_level": {"−1.5 to 0 eV": 0.64, "−0.3 to 0 eV": 0.44, "0 to 0.3 eV": 0.4, "0 to 1.5 eV": 0.35}, "shares_at_the_fermi_level_percent": {"Hf 5d": 79, "Ga 4p": 14, "Ga 4s": 1, "Zn 3d": 1, "the rest": 5}, "states_at_the_fermi_level_per_eV_per_atom_of_its_element": {"Hf 5d": 0.73, "Zn 3d": 0.018, "Ga 4s": 0.009, "Ga 4p": 0.13}}, "structure": {"cell": {"a": 10.078, "b": 3.966, "c": 13.098, "beta": 109.01}, "sites": [["Hf", "4i", 0.0156, 0, 0.3722], ["Hf", "4i", 0.1071, 0, 0.9217], ["Hf", "4i", 0.2395, 0, 0.2235], ["Zn", "4i", 0.2667, 0, 0.6146], ["Ga", "4i", 0.3689, 0, 0.4557], ["Ga", "4i", 0.3844, 0, 0.9267], ["Ga", "4i", 0.4825, 0, 0.774]], "relaxed_in": "r²SCAN", "starting_structure": "a calculated one from the Alexandria database"}, "ground_state": {"method": "r²SCAN", "program": "our DFT code", "energy_above_hull_meV_per_atom": 16, "magnetic_order": "none"}, "notes_on_the_results": {"notes": ["Within 1.5 eV of the Fermi level the density of states, per eV and atom and averaged over about 0.1 eV, is highest (1.04) at the lower end of that range. Within 1.5 eV of the Fermi level it is lowest (0.21) at +1.25 eV."]}, "run_times": {"this_property": ["Our DFT code, r²SCAN single point with density of states (14 atoms, 10×10×10 k-mesh, 18×18×18 k-mesh for the density of states): 4.0 min on 16 vCPUs (AMD EPYC)."]}}